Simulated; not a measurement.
{"formula": "Nb3Br8", "space_group": "R-3m", "property": "relaxed structure and ground state", "method": {"name": "vdW-DF-cx", "program": "VASP 6.6.1", "in_general": "The crystal is relaxed with density functional theory in VASP, a plane-wave PAW code, using vdW-DF-cx, a nonlocal van der Waals functional, with spin. DFT starts from a learned potential's guess (PET-MAD or PET-OMat) where that lies near the starting structure, and from the starting structure too where the guess goes far. A few collinear magnetic orders are tried wherever a moment survives, and the relaxation keeps the starting symmetry unless such an order lowers it. All this is at 0 K, for perfectly ordered crystals, without zero-point energy, spin–orbit coupling or a Hubbard U. VASP gives the energies, forces and stresses, and our own optimiser moves the atoms and the cell, with the stress corrected for the finite cutoff."}, "structure": {"cell": {"a": 7.042, "c": 38.733}, "sites": [["Nb", "18h", 0.1352, 0.8648, 0.4158], ["Br", "6c", 0, 0, 0.2146], ["Br", "6c", 0, 0, 0.3649], ["Br", "18h", 0.1634, 0.8366, 0.9546], ["Br", "18h", 0.1666, 0.8334, 0.539]], "relaxed_in": "vdW-DF-cx", "starting_structure": "a measured one from the Crystallography Open Database", "before_relaxation": {"space_group": "R-3m", "cell": {"a": 7.08, "c": 38.975}, "sites": [["Nb", "18h", 0.1357, 0.8643, 0.4159], ["Br", "6c", 0, 0, 0.2152], ["Br", "6c", 0, 0, 0.3648], ["Br", "18h", 0.163, 0.837, 0.9545], ["Br", "18h", 0.1663, 0.8337, 0.5398]]}}, "values": {"volume_Å3_per_atom": 25.2, "density_g_per_cm3": 5.5, "formation_energy_eV_per_atom": -0.97, "band_gap_eV": 0.06, "least_direct_gap_eV": 0.06, "magnetic_order": "none"}, "measured": ["Measured at an unlisted temperature: a = 7.080 Å and c = 38.975 Å (Journal of the Less-Common Metals 11, 31, 1966; COD 1539108). The relaxed volume is 1.7% smaller. In the measured cell, the relaxed fractional coordinates put every atom within 0.04 Å of its measured place."], "notes_on_the_results": {"notes": ["Relaxed Nb₃Br₈: space group R-3m, 22 atoms in the primitive cell, 25.20 Å³ per atom, 5.50 g/cm³", "Neighbours: Nb has 6 Br at 2.56 to 2.79 Å and 2 Nb at 2.86 Å [NbBr₆ octahedron, angles 80 to 111°]. Br1 has 3 Nb at 2.79 Å. Br2 has 3 Nb at 2.57 Å. Br3 has 2 Nb at 2.68 Å (103° apart). Br4 has 2 Nb at 2.56 Å (68° apart).", "The strongest bonds, judged by their lengths, form layers, and the shortest contact between those is Br–Br at 3.63 Å.", "Formation energy: −0.970 eV per atom, from bcc Nb (space group Im-3m) and solid Br₂ (space group Cmce).", "Magnetism: no moments. No lower state came from starting with parallel or opposed spins.", "Band gap (vdW-DF-cx): 0.06 eV, direct, at the zone-boundary point k = (0, 0, 1.5). Here k is in the reciprocal axes of the conventional cell."]}, "run_times": {"this_calculation": ["VASP, vdW-DF-cx single point, 7 runs: from 82 s (22 atoms, 32 k-points, light settings) to 29 min (44 atoms, 16 k-points, spin-polarised, light settings) on 32 vCPUs, summing to 51 min.", "The learned potential PET-OMat, finite-difference Hessian to precondition DFT's relaxation, 2 runs (22 atoms): 6 to 11 s each on 4 vCPUs (AMD EPYC).", "VASP, vdW-DF-cx relaxation, 2 runs (22 atoms): 7.5 min (100 k-points, 3 steps) and 12 min (25 k-points, 7 steps) on 32 vCPUs (AMD EPYC).", "VASP, vdW-DF-cx single point with band energies (22 atoms, 49 k-points, bands at 39 k-points): 5.8 min on 32 vCPUs (AMD EPYC).", "Together these used 41 vCPU-hours."]}}